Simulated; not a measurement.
{"formula": "V2Te9", "space_group": "C2/c", "property": "surface energy and band edges", "of": {"face": "(0 1 0)", "termination": "3 Te, with 2 Te at 0.90 Å beneath it as cut"}, "method": {"name": "r²SCAN+rVV10 on a slab, with HSE06 for the band edges that are marked so", "program": "dft", "known_error": "Magnets with a gap are untested, and on ten faces of other crystals ionisation energies were on average 0.8 eV too low in r²SCAN and 0.4 eV off in HSE06, and up to 1.7 and 1.1 too low."}, "notes": ["The slab was started in the crystal's magnetic order, and no other was tried at the face.", "Layers, chains or molecules can stay where the learned potential left them, with forces under the limit, so the outer atoms' moves are unsure.", "The moments are sizes, for each element's outermost atoms, however deep those lie. Each is within a sphere whose radius is about 0.4 of its atom's shortest bond, so a change in that bond at the face changes the value by that alone.", "The cut breaks no bond between nearest neighbours.", "The slab's atoms weren't shaken in DFT, so any distortion that orders the orbitals at the face may have been missed. In our tests with a U on six faces whose ions have a choice of orbitals, shaking lowered two surface energies, by 12 and 23%.", "The slab is bare and stoichiometric. A learned potential (PET-OMat) chose its cut and starting positions, from which r²SCAN+rVV10 relaxed it, with its middle held. A reconstruction may have been missed.", "The values leave out spin–orbit coupling.", "The remaining notes are on the crystal's structure and ground state.", "Without a U, the gap in r²SCAN+rVV10 of a compound with moments on an open d shell can be several times too narrow.", "r²SCAN+rVV10 can choose the wrong magnetic order, or give one to a crystal that really has none."], "caution": "Some of these results are doubtful; see the notes after them.", "values": {"surface_energy_J_per_m2": 0.17, "ionisation_energy_eV": 4.85, "electron_affinity_eV": 4.4, "ionisation_energy_hse06_eV": 5.03, "electron_affinity_hse06_eV": 4.22, "gap_at_face_eV": 0.45, "tensile_surface_stress_averaged_over_directions_N_per_m": 0.0, "outer_atoms_move_out_from_slab_middle_A": {"Te": 0.01}, "moment_within_spheres_of_topmost_atoms_μB": {"V": 1.51}, "their_moment_within_spheres_in_the_crystal_μB": {"V": 1.52}}, "structure": {"cell": {"a": 11.591, "b": 13.479, "c": 8.926, "beta": 93.46}, "sites": [["V", "8f", 0.1244, 0.2348, 0.4126], ["Te", "4e", 0, 0.086, 0.25], ["Te", "8f", 0.0648, 0.1515, 0.9484], ["Te", "8f", 0.1009, 0.3202, 0.1185], ["Te", "8f", 0.1637, 0.3362, 0.684], ["Te", "8f", 0.2469, 0.4163, 0.4386]], "relaxed_in": "r²SCAN+rVV10", "starting_structure": "a guess, made by putting other elements into another crystal's structure, and relaxing or resizing it with learned potentials", "slab": {"atoms": 88, "thickness_A": 27.0, "surface_cell": {"a": 8.93, "b": 11.59, "gamma": 93.5}}}, "ground_state": {"method": "r²SCAN+rVV10", "program": "dft", "energy_above_hull_meV_per_atom": 89, "magnetic_order": "antiferromagnetic"}, "notes_on_the_results": {"notes": ["Those differ slightly, which adds to the error of any difference between the runs, and can by itself fail a check."]}, "run_times": {"this_property": ["The learned potential PET-OMat, first guess at the structure, which DFT may not use (44 atoms): 12 s on 4 vCPUs (AMD EPYC).", "The learned potential PET-OMat, screening and relaxations of candidate slabs, 3 runs (at most 96 atoms): from 2.2 min (1 face) to 4.1 min (7 faces) on 16 vCPUs, summing to 9.6 min.", "r²SCAN+rVV10 relaxation in a fixed cell, 5 runs (spin-polarised, cell with vacuum): from 64 s (44 atoms, 6 k-points, 5 steps) to 14 min (132 atoms, 6 k-points, 7 steps) on 16 vCPUs (AMD EPYC), summing to 28 min.", "r²SCAN+rVV10 relaxation in a fixed cell (132 atoms, 4 k-points, spin-polarised, cell with vacuum, 6 steps): 4.7 min on 32 vCPUs (AMD EPYC).", "r²SCAN+rVV10 single point, 10 runs (spin-polarised): from 31 s (44 atoms, 4 k-points, cell with vacuum) to 6.7 min (132 atoms, 8 k-points, cell with vacuum) on 16 vCPUs, summing to 27 min.", "r²SCAN+rVV10 single point with band energies, 5 runs (spin-polarised): from 21 s (44 atoms, 6 k-points, bands at 1 k-point) to 21 min (132 atoms, 8 k-points, bands at 17 k-points, cell with vacuum) on 16 vCPUs (AMD EPYC), summing to 44 min.", "HSE06 single point with band energies (44 atoms, 4 k-points, bands at 3 k-points, spin-polarised): 3.1 min on 32 vCPUs (AMD EPYC).", "PBEsol+U single point, 6 runs (44 atoms, 2 k-points, spin-polarised): 27 to 37 s each on 4 vCPUs (AMD EPYC), summing to 3.4 min.", "PBEsol+U search for the lowest filling of the orbitals (44 atoms, 2 k-points, spin-polarised, light settings): 52 s on 4 vCPUs (AMD EPYC).", "HSE06 single point (44 atoms, 4 k-points, spin-polarised): 22 min on 32 vCPUs (AMD EPYC).", "HSE06 single point (44 atoms, 4 k-points, spin-polarised, cell with vacuum): 5.2 min on 16 vCPUs (AMD EPYC).", "Together these used 46 vCPU-hours.", "These runs were for 3 cuts of its faces together."]}}